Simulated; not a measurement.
{"formula": "Sr4RhTaO8", "space_group": "Cmmm", "property": "point defect", "of": {"defect": "Li on Sr's site", "site": ["Sr", "4j", 0, 0.1453, 0.5]}, "method": {"name": "r²SCAN supercell at one k-point, searched from several starting structures in PBEsol, corrected for its size, and set against HSE06's band edges", "program": "VASP 6.6.1, with our DFT code for the band edges and the permittivity, and pydefect 0.10.1 for the correction", "known_error": "Twenty-four acceptors' levels were 0.26 eV from measured ones on average, and mostly too deep, and localised holes were up to 0.8 eV too deep; formation energies were 0.5 eV off for Schottky and Frenkel pairs, nearly all in halides, and a like calculation of neutral oxygen vacancies was 0.8 eV off."}, "notes": ["Charges from +1 to −1 were calculated, in a supercell of 84 atoms whose images lie 11.1 Å apart. There, at one mean-value k-point, away from Γ, VASP relaxed nine defect structures with PBEsol, and then, with r²SCAN, the best at each charge that the defect held. A relaxation stops, often at its first step in the second functional, once it is predicted to gain under 4 meV more in the first or 8 meV in the second, and that gain is counted. One that runs out of steps may have up to 50 meV left. The size correction (after Kumagai and Oba) uses a static permittivity of 13 to 21 by axis. Of two sites it is on the one that is lowest at a charge of −1, by 0.20 eV in PBEsol. Its other charges were started only there, and on another site its levels may differ.", "Only the nearest neighbours are listed, so longer bonds may be left out. In such a compound of Rh and Ta, HSE06's gap may be too wide as well as too narrow, and the levels' depths err with it. The edges' error also passes into the formation energies of charged states, and of those with a shallow or localised carrier.", "The remaining notes are on the crystal's structure and ground state.", "In our tests on compounds of Rh, Ir, Pd, Pt or Au with oxygen or a halogen, the gap in r²SCAN was typically 30 to 50% narrower than HSE06's, which may itself be too wide."], "caution": "Some of these results are doubtful; see the notes after them.", "values": {"host_band_gap_eV": 3.5, "stable_charges": [0, -1], "further_charges_may_be_stable": true, "transition_levels": [{"charges": "0/-1", "above_valence_band_eV": 0.69, "below_conduction_band_eV": 2.81, "kind": "hole localised at the defect"}], "formation_energy_with_fermi_level_at_valence_band_top_eV": {"0": 1.33, "-1": 2.02}, "formation_energy_with_fermi_level_in_mid_gap_eV": 0.27, "growth_for_these_energies": {"favours_the_defect": "most", "chemical_potentials_from_elements_at_0_K_eV": {"Li": -2.56, "Sr": -5.05}, "in_equilibrium_with": ["O₂ gas at 1000 K and 1 bar", "solid Sr₂RhTaO₆ from our own calculations", "solid Li₅Rh₃O₈ (structure by analogy)", "solid Li₈Ta₂O₉ (structure by analogy)"]}, "unpaired_electrons": {"0": 1, "-1": 0}, "capture_of_a_carrier": {"charge_before": 0, "captures": "electron", "zero_phonon_line_eV": 2.81, "relaxation_energy_eV": 0.69, "mean_phonon_energy_meV": 72, "huang_rhys_factor": 9.5, "classical_barrier_to_nonradiative_capture_eV": 1.64, "emission_peak_if_radiative_eV": 2.12, "emission_width_at_300_K_eV": 0.56}}, "structure": {"cell": {"a": 5.574, "b": 12.697, "c": 5.568}, "sites": [["Sr", "4i", 0, 0.3524, 0], ["Sr", "4j", 0, 0.1453, 0.5], ["Rh", "2a", 0, 0, 0], ["Ta", "2c", 0.5, 0, 0.5], ["O", "4i", 0, 0.1642, 0], ["O", "4j", 0, 0.34, 0.5], ["O", "8o", 0.2529, 0, 0.2539]], "relaxed_in": "r²SCAN", "starting_structure": "a guess, made by putting other elements into another crystal's structure, and relaxing or resizing it with learned potentials"}, "ground_state": {"method": "r²SCAN", "program": "our DFT code", "energy_above_hull_meV_per_atom": 0, "magnetic_order": "none"}, "notes_on_the_results": {"notes": ["Aligned by the mean electrostatic potential, HSE06's valence-band top lies 0.96 eV below r²SCAN's, and its conduction-band bottom 0.68 eV above r²SCAN's, whose gap is 1.86 eV with the supercell's settings. These values leave out spin–orbit coupling, which hardly changes the ground state's gap. Unless it is said below, a deep level stays put while those edges move, so its depth changes by that edge's shift.", "At the level (0/−1) the hole is localised on a single Rh (one with 6 O neighbours). Its energy is taken from the orbital that it empties, in the distorted cell with that orbital filled, since r²SCAN would spread it out, and moves with the valence-band top from r²SCAN to HSE06. It isn't known whether the defect can turn positive, since no starting structure put a second hole into the first one's distortion.", "At a charge of −1, it has 4 O at 2.00 to 2.78 Å, where Sr had 9 O at 2.47 to 2.79 Å (of which 5 O are now 3.00 to 3.75 Å away), and lies 0.8 Å off the site. At a charge of 0 the defect has the localised hole. 66% of its orbital is on one Rh, with 24% in all on two O nearby. The Rh's 6 bonds to O, of 1.99 to 2.10 Å, shorten by between 0.00 and 0.12 Å.", "At a charge of 0 the defect can capture an electron from the conduction-band bottom, which frees 2.81 eV. The atoms then move, by 2.1 amu^½ Å in mass-weighted distance, and give 0.69 eV to phonons, so the emission peaks at 2.12 eV. Of that relaxation, 0.26 eV is the correction for the cell's size, mostly for the ions' polarisation beyond it. The motion and its forces are only those within the cell. By the forces that set off that motion, the phonons' mean energy is 72 meV, and so the Huang–Rhys factor is 9.5. That makes the band 0.52 eV wide at half its height in the cold, and 0.56 eV at 300 K. The two states' parabolas cross 1.6 eV up, which is the classical barrier to capture without light. Any error in HSE06's gap passes into these energies. Stiff modes rule the phonons' mean energy, so the Huang–Rhys factor is a lower bound. The electron is taken from its band's edge, though by this method it first traps itself in this crystal, by 0.29 eV, which would lower the zero-phonon line by as much. In our tests in GaN, this method's emission peaks were 0.15 to 0.9 eV too low.", "By this method a hole also traps itself in the perfect crystal, by 0.44 eV, so no more than the rest of its depth binds it to the defect.", "O₂ is taken as no richer than at 1000 K and 1 bar, and all else is at 0 K. With the Fermi level less than 1.48 eV below the conduction-band bottom its energy is below zero, so it would form until it had pushed the Fermi level back."]}, "run_times": {"this_property": ["Our DFT code, r²SCAN single point (14 atoms, 48 k-points): 13 s on 4 vCPUs (Intel Xeon).", "Our DFT code, HSE06 single point with band energies (14 atoms, 48 k-points, bands at 3 k-points): 2.2 min on 16 vCPUs (Intel Xeon).", "Our DFT code, r²SCAN single point with band energies (14 atoms, 162 k-points, bands at 4 k-points): 22 s on 4 vCPUs (Intel Xeon).", "Our DFT code, r²SCAN DFPT Γ-point phonons, permittivity and Born charges with their ground state (14 atoms, 96 k-points, further k-points of its own for the field's response): 52 s on 16 vCPUs (AMD EPYC).", "pydefect, finite-size charge corrections, 16 runs: 2 to 5 s each on 4 vCPUs (Intel Xeon), summing to 58 s.", "Its runs, timed or not, include those on the perfect crystal, and any on an element, but not those behind its hull of competing phases."]}}